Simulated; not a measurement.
{"formula": "Pd5AuIn3", "space_group": "P6_3/mcm", "property": "electric field gradients and quadrupole couplings", "method": {"name": "r²SCAN", "program": "our DFT code", "known_error": "These runs use's own PAW data, which differ from the ground state's."}, "notes": ["The gradients are for atoms at rest. Vzz is the tensor's principal value of largest size. A coupling is the size of eQVzz/h, for the isotope's tabulated quadrupole moment Q (Stone, IAEA, INDC(NDS)-0833, 2021). A site's number counts its element's sites in the structure's order.", "Spin–orbit coupling is left out, which can move the gradients at and beside Au and In. In our tests it moved some heavy elements' by next to nothing, and Bi's in Bi₂Se₃ by over half."], "caution": "Some of these results are doubtful; see the notes after them.", "values": {"sites": {"Pd1": {"Vzz_1e21_V_per_m2": -6.97, "asymmetry": 0.0, "isotope": "105Pd", "quadrupole_coupling_size_MHz": 111, "highest_NQR_line_MHz": 33.4}, "Pd2": {"Vzz_1e21_V_per_m2": 3.57, "asymmetry": 0.33, "isotope": "105Pd", "quadrupole_coupling_size_MHz": 57.0, "highest_NQR_line_MHz": 16.7}, "Au": {"Vzz_1e21_V_per_m2": -14.1, "asymmetry": 0.0, "Vzz_axis": "along c (towards a neighbouring Au)", "isotope": "197Au", "quadrupole_coupling_size_MHz": 187, "highest_NQR_line_MHz": 93.5}, "In": {"Vzz_1e21_V_per_m2": 9.63, "asymmetry": 0.62, "isotope": "115In", "quadrupole_coupling_size_MHz": 180, "highest_NQR_line_MHz": 29.0}}}, "structure": {"cell": {"a": 7.923, "c": 5.626}, "sites": [["Pd", "4d", "1/3", "2/3", 0], ["Pd", "6g", 0.3093, 0, 0.25], ["Au", "2b", 0, 0, 0], ["In", "6g", 0.64, 0, 0.25]], "relaxed_in": "r²SCAN", "starting_structure": "a calculated one from the Alexandria database"}, "ground_state": {"method": "r²SCAN", "program": "our DFT code", "energy_above_hull_meV_per_atom": 32, "magnetic_order": "none"}, "notes_on_the_results": {"notes": ["By Löwdin's projections in our DFT code, Au's d orbitals hold 9.70 electrons, and dxy + dx²−y² − (dxz + dyz)/2 − dz² is +0.02, with z along the axis of Vzz. These counts move charge from anions to cations, so they compare only between sites with like neighbours, and to about 0.03 electron. A positive imbalance makes Vzz more positive, but uneven p orbitals, which aren't counted, often outweigh it.", "The gradient at Pd1 and Pd2 is what is left of large parts that cancel. In our repeats of gradients over 0.3 × 10²¹ V/m² that passed our other checks, our DFT code's and VASP's sizes differed by over a quarter at 3 of 36 sites of Pd.", "The gradient at Au is less sure than the known error says. Those of linear gold(I) were 11 to 38% too small, and those of square-planar gold(III) up to 1.9 mm/s off, most of all where the measured one is near zero.", "At Pd1, Pd2 and In, a coarser mesh of k-points may change the gradient by up to a quarter, or by 0.04 × 10²¹ V/m² where it is small."]}, "run_times": {"this_property": ["Our DFT code, r²SCAN single point with electric field gradients (18 atoms, 768 k-points): 2.7 min on 4 vCPUs (Intel Xeon).", "Our DFT code, r²SCAN single point with electric field gradients on a coarser k-mesh as a check (18 atoms, 441 k-points): 47 s on 4 vCPUs (Intel Xeon).", "Our DFT code, r²SCAN single point (18 atoms, 441 k-points): 30 s on 16 vCPUs (Intel Xeon).", "Together these used 22 vCPU-minutes."]}}